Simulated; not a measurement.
{"formula": "LiMg2RuH7", "space_group": "P6_3/mmc", "property": "point defect", "of": {"defect": "Li vacancy"}, "method": {"name": "HSE06 supercell at one k-point, with the atoms held where r²SCAN left them after a search in PBEsol, and corrected for its size", "program": "VASP 6.6.1, with our DFT code for the band gap and the permittivities, and pydefect 0.10.1 for the correction"}, "notes": ["Charges from +3 to −1 were calculated, in a supercell of 88 atoms whose images lie 9.4 Å apart. There, at one mean-value k-point, away from Γ, VASP relaxed 14 defect structures with PBEsol, and then, with r²SCAN, the best at each charge that the defect held. A relaxation stops, often at its first step in the second functional, once it is predicted to gain under 4 meV more in the first or 8 meV in the second, and that gain is counted. One that runs out of steps may have up to 50 meV left. The size correction (after Kumagai and Oba) uses a static permittivity of 6 to 22 by axis.", "In such a compound of Ru, HSE06's gap may be too wide as well as too narrow, and the levels' depths err with it.", "The remaining notes are on the crystal's structure and ground state.", "The gap in r²SCAN is typically 20 to 30% too narrow, by our tests."], "caution": "Some of these results are doubtful; see the notes after them.", "structure": {"cell": {"a": 4.676, "c": 10.605}, "sites": [["Li", "2b", 0, 0, 0.25], ["Mg", "4f", "1/3", "2/3", 0.0755], ["Ru", "2a", 0, 0, 0], ["H", "2c", "1/3", "2/3", 0.25], ["H", "12k", 0.1658, 0.3316, 0.5951]], "relaxed_in": "r²SCAN", "starting_structure": "a measured one, of the deuterated compound, from the Crystallography Open Database"}, "values": {"host_band_gap_eV": 4.54, "stable_charges": [3, -1], "transition_levels": [{"charges": "+3/-1", "above_valence_band_eV": 1.87, "below_conduction_band_eV": 2.67}]}, "ground_state": {"method": "r²SCAN", "program": "our DFT code", "energy_above_hull_meV_per_atom": 0, "magnetic_order": "none"}, "notes_on_the_results": {"notes": ["VASP then ran HSE06 on five of the defect's structures and on the perfect cell, with the atoms held. Those are the states that were stable in r²SCAN or might become so, and the hybrid hasn't tested any other charge. The valence-band top is the perfect cell's highest level, moved by r²SCAN's step from its k-point to the true top, and the gap of 4.5 eV is HSE06's by our DFT code.", "As the Fermi level rises through the gap, the defect's charge goes from +3 to −1. (+3/−1) lies 1.87 eV above the valence-band top and 2.67 eV below the conduction-band bottom. It takes more than one electron at once (negative U), and there the charge +2 lies 0.37 eV higher, +1 lies 0.75 eV higher and 0 lies 0.97 eV higher.", "Counting from the valence-band top, the study from r²SCAN's energies, in the same gap, has (+3/−1) at 1.90 eV.", "At a charge of −1, its 6 nearest H (at first 2.12 Å away) move by under 0.05 Å on average. At a charge of +3, one H atom nearby moves 2.6 Å, into the empty site, and then has 1 Ru at 1.65 Å and 3 H at 1.79 to 1.96 Å, while one other H atom moves 2.3 Å towards the site.", "At a charge of +3 it has in effect become H on Li's site beside a vacancy of H. No barrier to that change was calculated, so a plain vacancy may persist, with other levels. Only the nearest neighbours are listed, so longer bonds may be left out."], "on_the_method": {"known_error": "This sort of defect wasn't checked systematically, but donors' levels deeper than 0.1 eV were 0.3 eV from measured ones on average, and anion vacancies' 0.5 eV."}}, "run_times": {"this_property": ["Our DFT code, r²SCAN single point (22 atoms, 75 k-points): 7 s on 4 vCPUs (Intel Xeon).", "Our DFT code, HSE06 single point with band energies (22 atoms, 32 k-points, bands at 1 k-point): 15 s on 16 vCPUs (Intel Xeon).", "Our DFT code, r²SCAN single point with band energies (22 atoms, 108 k-points, bands at 4 k-points): 9 s on 4 vCPUs (Intel Xeon).", "Our DFT code, r²SCAN DFPT Γ-point phonons, permittivity and Born charges with their ground state (22 atoms, 75 k-points, further k-points of its own for the field's response): 27 s on 16 vCPUs (AMD EPYC).", "pydefect, finite-size charge corrections, 20 runs: 2 to 4 s each on 4 vCPUs, summing to 58 s.", "Its runs, timed or not, include those on the perfect crystal, and the semilocal search for the defect's structures."]}}